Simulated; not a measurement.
{"formula": "RbMgCl3·6H2O", "space_group": "C2/c", "property": "refractive index and optical absorption", "method": {"name": "r²SCAN by independent particles, moved to HSE06's gap, without excitons, local fields, phonons or spin–orbit coupling", "program": "dft", "known_error": "In our tests on 54 crystals with direct gaps over 1.2 eV, it missed the refractive index measured below the gap by 3% on average, while Abbe numbers were about a quarter too high, and absorption near the edge was often only half the measured."}, "notes": ["The onsets share the error of HSE06's gap. In our tests on 19 crystals other than halides to which it gave over 6 eV, HSE06 missed the measured gap, mostly an edge of absorption, by 0.65 eV on average, and was usually too narrow.", "The remaining notes are on the crystal's structure and ground state.", "The gap in r²SCAN is typically 20 to 30% too narrow, by our tests."], "values": {"refractive_index_at_long_wavelengths": 1.5, "electronic_permittivity": 2.24, "refractive_index_at_589_nm": 1.51, "refractive_index_at_589_nm_by_polarisation": {"along a": 1.5, "along c": 1.51, "along b": 1.52}, "birefringence_at_long_wavelengths": 0.024, "birefringence_at_589_nm": 0.024, "abbe_number": 57, "onset_of_direct_absorption_at_1_per_μm_eV": 6.78, "onset_above_band_gap_eV": 0.09, "onset_of_direct_absorption_at_10_per_μm_eV": 7.42, "direct_absorption_at_589_nm_per_μm": 0, "efficiency_of_an_ideal_solar_cell_0.5_μm_thick_by_direct_absorption_percent": 0.0}, "structure": {"cell": {"a": 9.312, "b": 9.546, "c": 13.312, "beta": 90.13}, "sites": [["Rb", "4e", 0, 0.4989, 0.25], ["Mg", "4a", 0, 0, 0], ["O", "8f", 0.0888, 0.0112, 0.6413], ["O", "8f", 0.0938, 0.1879, 0.464], ["O", "8f", 0.1809, 0.1026, 0.9494], ["H", "8f", 0.0614, 0.2819, 0.4811], ["H", "8f", 0.1225, 0.0703, 0.1784], ["H", "8f", 0.135, 0.0923, 0.6717], ["H", "8f", 0.1529, 0.1983, 0.4043], ["H", "8f", 0.1951, 0.1528, 0.8865], ["H", "8f", 0.2237, 0.4212, 0.0259], ["Cl", "4b", 0, 0.5, 0], ["Cl", "8f", 0.2457, 0.2406, 0.254]], "relaxed_in": "r²SCAN", "starting_structure": "a calculated one from the Materials Project"}, "ground_state": {"method": "r²SCAN", "program": "dft", "energy_above_hull_meV_per_atom": 0, "magnetic_order": "none"}, "notes_on_the_results": {"notes": ["Every transition is moved up by 0.84 eV, which makes the least direct gap 6.68 eV, as in HSE06. That is also its band gap.", "The transition across r²SCAN's least direct gap, at Γ, is weak: its Kane energy 2|p|²/m is 0.71 eV, as a mean over polarisations. That is summed over the 2 transitions within about 0.03 eV of the lowest. The first transition at that point whose mean Kane energy is 1 eV or more lies 0.07 eV higher.", "The polarisations' onsets lie close together: their spread, from where one reaches 1 per μm to where all do, is 0.06 eV.", "Up to 14 eV, the mean ε₂, smoothed by 0.1 eV, has peaks of 3.3 at 9.7 eV, 2.6 at 11.1 eV and 3.2 at 12.1 eV.", "The remaining notes are on the crystal's structure and ground state.", "The crystal's relaxation began in space group P1 with 46 atoms in the primitive cell, and ended within 0.03 Å of the higher symmetry of space group C2/c."]}, "run_times": {"this_property": ["HSE06 single point with band energies (46 atoms, 8 k-points, bands at 5 k-points): 63 s on 16 vCPUs (Intel Xeon).", "r²SCAN single point with independent-particle optics (46 atoms, 36 k-points, 18-point k-mesh for the optics, 227 bands, k·p interpolation between the k-points): 1.8 min on 16 vCPUs (Intel Xeon).", "r²SCAN single point with independent-particle optics (46 atoms, 36 k-points, 1 k-point for the optics, 90 empty bands): 60 s on 16 vCPUs (Intel Xeon).", "Together these used 62 vCPU-minutes."]}}